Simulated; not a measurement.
{"formula": "Gd6PuO12", "space_group": "R-3", "property": "refractive index and optical absorption", "method": {"name": "r²SCAN by independent particles, moved to HSE06's gap, without excitons, local fields, phonons or spin–orbit coupling", "program": "dft", "known_error": "We have no test on magnets, and in our tests on 54 other crystals with direct gaps over 1.2 eV, it missed the refractive index measured below the gap by 3% on average."}, "notes": ["Spin–orbit coupling, which is left out, splits a partly filled f shell, and may change the gap and this spectrum markedly.", "The onsets share the error of HSE06's gap. We have no test on such magnets, and in our tests on four magnetic dioxides of actinides HSE06 missed the measured gap by 0.3 eV on average.", "The remaining notes are on the crystal's structure and ground state.", "A partly filled 5f shell has several states in r²SCAN, and a calculation can end in one that is up to 0.1 eV per atom above the lowest, with another gap and another ranking of the magnetic orders.", "r²SCAN puts the filled 5f levels of plutonium too high and the empty ones too low, so the real gap may be much wider than r²SCAN's, as it was by 1.5 to 2 eV in our tests of three dioxides.", "r²SCAN can choose the wrong magnetic order, or give one to a crystal that really has none."], "caution": "Some of these results are doubtful; see the notes after them.", "values": {"refractive_index_at_long_wavelengths": 2.06, "electronic_permittivity": 4.26, "refractive_index_at_589_nm": 2.12, "refractive_index_at_589_nm_by_polarisation": {"across c": 2.14, "along c": 2.09}, "birefringence_at_long_wavelengths": 0.049, "birefringence_at_589_nm": 0.054, "abbe_number": 23, "onset_of_direct_absorption_at_1_per_μm_eV": 3.28, "onset_above_band_gap_eV": 0.53, "onset_of_direct_absorption_at_10_per_μm_eV": 4.17, "direct_absorption_at_589_nm_per_μm": 0, "efficiency_of_an_ideal_solar_cell_0.5_μm_thick_by_direct_absorption_percent": 2.4}, "structure": {"cell": {"a": 10.035, "c": 9.528}, "sites": [["Gd", "18f", 0.041, 0.2533, 0.6429], ["Pu", "3a", 0, 0, 0], ["O", "18f", 0.0327, 0.2227, 0.4], ["O", "18f", 0.04, 0.1945, 0.8891]], "relaxed_in": "r²SCAN", "starting_structure": "a guess, made by putting other elements into another crystal's structure, and relaxing or resizing it with learned potentials"}, "ground_state": {"method": "r²SCAN", "program": "dft", "energy_above_hull_meV_per_atom": 0, "magnetic_order": "antiferromagnetic"}, "notes_on_the_results": {"notes": ["Every transition is moved up by 1.74 eV, which makes the least direct gap 2.77 eV, as in HSE06. The band gap in HSE06 is 2.75 eV, and without phonons nothing is absorbed between the two.", "The transition across r²SCAN's least direct gap is forbidden or nearly so: its Kane energy 2|p|²/m is under 0.01 eV. No transition at that point up to 3.0 eV higher has a mean Kane energy of 1 eV.", "Direct absorption that is under 1 per μm, but can still matter in a thick piece, begins at the least direct gap of 2.77 eV.", "Some polarisation reaches 1 per μm at 2.78 eV, but from 2.85 to 3.26 eV none does, and only at 3.55 eV do they all. By axis, it is first reached at 3.28 eV across c and 3.47 eV along c. In between, the strongest absorption falls back to 0.00 per μm, at 3.00 eV.", "Up to 10 eV, the mean ε₂, smoothed by 0.1 eV, has a peak of 2.1 at 5.1 eV.", "Sunlight (AM1.5G) offers 3.5 mA/cm² above the band gap of 2.75 eV, of which a film 500 nm thick on a mirror, with no reflection at its front, absorbs 1.1. With only the radiative loss of a perfect absorber with that gap, a film's efficiency would be 2.4%. That is as uncertain as the absorption near the edge.", "The shift exceeds the gap that it corrects, so the strength of the absorption near the edge is uncertain. Where that absorption is strong, the index is uncertain too, even at long wavelengths. In a magnet one shift for all transitions is crude, and those within an ion's own shell, which colour many such crystals, are missing. Its magnetic order, with its orbitals, has less symmetry than the given structure, and so adds to any difference between polarisations. Domains, or warmth, would average that part out. With Pu, spin–orbit coupling could lower the edge by anything from almost nothing to about 1.2 eV, and no value from this spectrum is corrected for that. If p, d or f levels of Pu form a band edge, spin–orbit coupling mixes them, which can brighten a weak or forbidden transition, though not one that parity forbids, and can shrink the spread between polarisations. r²SCAN misplaces the f levels of Gd and Pu, so the transitions from or to them are unreliable.", "The order of its spins splits polarisations that the given structure makes alike, so the spread of the onsets is unsure, and the birefringence may owe something to that order.", "A weaker band lies below the main absorption, and the onset at 1 per μm may be either's.", "The remaining notes are on the crystal's structure and ground state.", "The ground state's moments on plutonium are the spins alone, without the orbital moments that spin–orbit coupling brings. The real moments on plutonium, and their order, may be quite different, or they may vanish.", "In its magnetic order, a distortion strains the crystal by up to 0.4% and shifts atoms by up to 0.02 Å, which is averaged out in the structure that is given."]}, "run_times": {"this_property": ["HSE06 single point with band energies, 2 runs (38 atoms, 18 k-points, bands at 7 k-points, spin-polarised): 31 to 45 min each on 32 vCPUs (Intel Xeon).", "PBEsol+U single point, 2 runs (38 atoms, 9 k-points, spin-polarised): 58 to 78 s each on 4 vCPUs (Intel Xeon).", "PBEsol+U search for the lowest filling of the orbitals (38 atoms, 9 k-points, spin-polarised, light settings): 4.4 min on 16 vCPUs (Intel Xeon).", "r²SCAN single point with independent-particle optics, 2 runs (38 atoms, 80 k-points, spin-polarised): 4.7 min (1 k-point for the optics, 217 empty bands) and 67 min (285 empty bands, k·p interpolation between the k-points) on 16 vCPUs (Intel Xeon).", "Together these used 61 vCPU-hours."]}}